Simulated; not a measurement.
{"formula": "YZr3Zn8", "space_group": "P3m1", "property": "relaxed structure and formation energy", "method": {"name": "r²SCAN", "program": "dft", "known_error": "On alloys and other crystals with few anions or none in our tests, it missed measured formation enthalpies by 0.05 eV per atom and volumes by 1.5% on average. Its competing phases and elements may have used any of our builds. Put on one zero, their energies agreed within 0.13 meV per atom in nine of ten, but about one magnetic run in fifty ended in another state."}, "notes": ["A learned potential took the relaxation's first steps, and DFT finished it. No distortion of lower symmetry was looked for, except any that an order of spins or orbitals brings, so the crystal may be unstable against one.", "The hull is built from a list of measured and predicted phases of these elements, in the same method. Most of those were relaxed by a learned potential and then loosely by DFT, which in a few left the potential's cell as it was.", "In our tests the cohesive energies of 22 transition metals missed by 0.4 eV per atom on average, and a compound carries its elements' errors in proportion.", "The states at the Fermi level are averaged over about 0.1 eV.", "A label such as Zr1 counts that element's sites, in the structure's order.", "The formation energy is relative to hcp Y (ferromagnetic in r²SCAN, unlike the real metal; the moments lower that metal by about 40 meV per Y atom), ω-Zr (lower in r²SCAN than its usual form) and hcp Zn.", "Our list of phases has no other structure of this formula, so none was compared.", "r²SCAN can give a metal moments that are too large, or that the real one lacks, and can choose the wrong order."], "values": {"formation_energy_eV_per_atom": -0.337, "energy_above_hull_meV_per_atom": 57, "cohesive_energy_eV_per_atom": 3.08, "band_gap_eV": 0.0, "states_at_fermi_level_per_eV_per_atom": 0.51, "unenhanced_sommerfeld_coefficient_mJ_per_K2_per_mol_of_atoms": 1.21, "density_g_per_cm3": 7.13, "volume_Å3_per_atom": 17.19, "magnetic_order": "ferromagnetic", "kind_of_order_is_decided_in_this_method": true, "net_moment_μB_per_formula_unit": 4.59, "dimensions_of_bonding": 3, "is_polar": true, "nearest_neighbours_Å": {"Zn–Zn": 2.58, "Zr–Zn": 2.98, "Y–Zn": 3.09}, "neighbours": {"Y": "12 Zn (6 at 3.09, 3 at 3.10 and 3 at 3.11 Å) and 4 Zr (1 at 3.22 and 3 at 3.29 Å)", "Zr1": "12 Zn (3 at 2.98, 3 at 3.09 and 6 at 3.11 Å), 1 Y at 3.22 Å and 3 Zr at 3.22 Å", "Zr2": "12 Zn (3 at 3.03, 6 at 3.07 and 3 at 3.10 Å) and 4 Zr (1 at 3.06 and 3 at 3.22 Å)", "Zr3": "12 Zn (6 at 3.04, 3 at 3.12 and 3 at 3.18 Å), 1 Zr at 3.06 Å and 3 Y at 3.29 Å", "Zn1": "6 Zn (3 at 2.61 and 3 at 2.62 Å) and 6 Zr (3 at 3.09 and 3 at 3.10 Å) [icosahedron]", "Zn2": "6 Zn (3 at 2.64 and 3 at 2.68 Å), 3 Y at 3.11 Å and 3 Zr at 3.12 Å [icosahedron]", "Zn3": "6 Zn at 2.58 to 2.72 Å, 4 Zr (1 at 3.03, 2 at 3.11 and 1 at 3.18 Å) and 2 Y at 3.09 Å [icosahedron]", "Zn4": "6 Zn at 2.60 to 2.69 Å, 5 Zr (1 at 2.98, 2 at 3.04 and 2 at 3.07 Å) and 1 Y at 3.10 Å [icosahedron]"}, "lowest_mixture_of_other_formulas": [{"formula": "ZrZn2", "space_group": "Fd-3m", "share_of_atoms": 0.75, "formation_energy_eV_per_atom": -0.374, "structure_is_from": "the Materials Project"}, {"formula": "YZn2", "space_group": "Imma", "share_of_atoms": 0.25, "formation_energy_eV_per_atom": -0.453, "structure_is_by_analogy": true}], "energy_above_that_mixture_meV_per_atom": 57}, "structure": {"cell": {"a": 5.293, "c": 8.502}, "sites": [["Y", "1a", 0, 0, 0], ["Zr", "1a", 0, 0, 0.3781], ["Zr", "1b", "1/3", "2/3", 0.4965], ["Zr", "1b", "1/3", "2/3", 0.8567], ["Zn", "1c", "2/3", "1/3", 0.4321], ["Zn", "1c", "2/3", "1/3", 0.9314], ["Zn", "3d", 0.4956, 0.5044, 0.1867], ["Zn", "3d", 0.8361, 0.1639, 0.6805]], "relaxed_in": "r²SCAN", "before_relaxation": {"source": "a calculated one from the Alexandria database", "space_group": "P3m1", "cell": {"a": 5.335, "c": 8.532}, "sites": [["Y", "1a", 0, 0, 0], ["Zr", "1a", 0, 0, 0.378], ["Zr", "1b", "1/3", "2/3", 0.4986], ["Zr", "1b", "1/3", "2/3", 0.8565], ["Zn", "1c", "2/3", "1/3", 0.4325], ["Zn", "1c", "2/3", "1/3", 0.9313], ["Zn", "3d", 0.4942, 0.5058, 0.188], ["Zn", "3d", 0.837, 0.163, 0.6799]]}}, "run_times": {"relaxation_and_ground_state": ["The learned potential PET-MAD, first guess at the structure, which DFT may not use (12 atoms): 18 s on 4 vCPUs (Intel Xeon).", "r²SCAN single point, 11 runs (12 atoms): from 12 s (196 k-points, light settings) to 97 s (196 k-points, spin-polarised, light settings) on 4 vCPUs, summing to 9.6 min.", "r²SCAN single point, 29 runs (spin-polarised): from 14 s (24 atoms, 98 k-points, light settings) to 2.8 min (24 atoms, 288 k-points) on 16 vCPUs (AMD EPYC), summing to 18 min.", "r²SCAN relaxation, 5 runs (spin-polarised): from 28 s (12 atoms, 240 k-points, 5 steps) to 60 s (24 atoms, 96 k-points, 5 steps) on 16 vCPUs (AMD EPYC), summing to 3.4 min.", "r²SCAN single point with band energies (12 atoms, 576 k-points, bands at 141 k-points, spin-polarised): 41 s on 16 vCPUs (AMD EPYC).", "Together these used 6.6 vCPU-hours."]}}